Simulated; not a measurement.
{"formula": "Ag2CdSnSe4", "space_group": "Pm", "property": "orbital make-up of the electronic states", "method": {"name": "r²SCAN+rVV10, with Löwdin's projections of the states", "program": "our DFT code", "known_error": "In our tests on 61 crystals, our DFT code and VASP agreed within 0.05 eV on a centre and 1 point on a share nine times in ten, but another choice of orbitals often changes a share by 10 to 60% of itself, and typically moves a centre by 0.1 eV, or by 0.3 for an early metal's d and 0.7 for a metal's p."}, "notes": ["Our DFT code projects the states on free atoms' orbitals, made orthogonal by Löwdin's method, and our own script averages over energy, so counts and shares are approximate.", "A shell's centre is the mean energy of the middle 80% of its filled states, over all its element's atoms, and its marks are the means around their 10% and 90% points. Its count includes its share of the bonds, so a formally empty shell has one too.", "In our tests against measurement (in arXiv:1505.05245 and arXiv:2007.11150), r²SCAN put the d states of Zn and Cd 1.6 to 3.2 eV too high.", "Energies are from the Fermi level, and states are counted down to −12 eV, or −17 for Cd 4d, Sn 5s, Sn 5p and Se 4p. A shell may have gaps between its marks, so its centre is a mean and needn't be a level. Weight in a distant band can pull a mark far out, and the centre too.", "Densities of states are of both spins, and are converged to about 5%, except beside narrow peaks and in dips. Those at the Fermi level are averaged over about 0.1 eV, so beside a steep edge they take in its tail.", "The rest of the states lies in shells that aren't named, such as most elements' outer s, or in no orbital, as between the atoms. Most metals' empty p shells aren't projected on, so their neighbours' counts and shares take in part of that weight.", "These states are calculated without spin–orbit coupling, which would split Se 4p and Sn 5p.", "The remaining notes are on the crystal's structure and ground state.", "r²SCAN+rVV10 puts Cu's and Ag's filled d levels too high, so such a compound's gap is typically 0.6 to 1.1 eV too narrow, and can close."], "caution": "The crystal's structure or ground state is in some doubt; see the notes after the results.", "values": {"filled_shells": {"Ag 4d": {"electrons_per_atom": 9.8, "centre_eV": -3.5, "lower_mark_eV": -4.5, "upper_mark_eV": -1.7}, "Cd 4d": {"electrons_per_atom": 10.0, "centre_eV": -8.28, "lower_mark_eV": -8.5, "upper_mark_eV": -7.9}, "Sn 5s": {"electrons_per_atom": 1.3, "centre_eV": -8.62, "lower_mark_eV": -14.2, "upper_mark_eV": -5.8}, "Sn 5p": {"electrons_per_atom": 2.0, "centre_eV": null, "lower_mark_eV": null, "upper_mark_eV": -2.2}, "Se 4p": {"electrons_per_atom": 4.8, "centre_eV": -2.97, "lower_mark_eV": -5.5, "upper_mark_eV": -0.7}}, "states_at_the_fermi_level_per_eV_per_atom": 0.047, "mean_states_per_eV_per_atom_in_ranges_from_the_fermi_level": {"−1.5 to 0 eV": 0.59, "−0.3 to 0 eV": 0.14, "0 to 0.3 eV": 0.05, "0 to 1.5 eV": 0.17}, "shares_at_the_fermi_level_percent": {"Se 4p": 70, "Ag 4d": 16, "Sn 5s": 4, "Sn 5p": 4, "Cd 4d": 2, "the rest": 4}, "states_at_the_fermi_level_per_eV_per_atom_of_its_element": {"Ag 4d": 0.03, "Cd 4d": 0.006, "Sn 5s": 0.015, "Sn 5p": 0.014, "Se 4p": 0.065}}, "structure": {"cell": {"a": 7.031, "b": 4.192, "c": 7.519, "beta": 89.52}, "sites": [["Ag", "1a", 0, 0, 0], ["Ag", "1a", 0.4876, 0, 0.3704], ["Cd", "1b", 0.0337, 0.5, 0.5001], ["Sn", "1b", 0.5033, 0.5, 0.8326], ["Se", "1a", 0.1259, 0, 0.3223], ["Se", "1a", 0.6266, 0, 1.0174], ["Se", "1b", 0.1446, 0.5, 0.8355], ["Se", "1b", 0.6471, 0.5, 0.5246]], "relaxed_in": "r²SCAN+rVV10", "starting_structure": "a calculated one from the Materials Project"}, "ground_state": {"method": "r²SCAN+rVV10", "program": "our DFT code", "energy_above_hull_meV_per_atom": 65, "magnetic_order": "none"}, "notes_on_the_results": {"notes": ["Part of Sn 5p lies far down, among the s bands, which pull its lower mark down to −13.6 eV, and can pull its centre too, which comes out at −5.67 eV, so neither is given as a value.", "Within 1.5 eV of the Fermi level the density of states, per eV and atom and averaged over about 0.1 eV, is highest (0.99) at −0.75 eV. Within 1.5 eV of the Fermi level it is lowest (0.028) at the upper end of that range.", "The remaining notes are on the crystal's structure and ground state.", "Another structure of this formula, one from OQMD in space group I-42m, lies 51 meV per atom below the crystal."]}, "run_times": {"this_property": ["Our DFT code, r²SCAN+rVV10 single point with density of states (8 atoms, 225 k-points, 1,440-point k-mesh for the density of states): 66 s on 16 vCPUs (AMD EPYC)."]}}